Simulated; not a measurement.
{"reaction": "Nb(NH2)5 → Nb(NH2)4 + NH2", "what": "Loss of NH2 from pentaamidoniobium as a radical, in the gas", "ligands": {"NH2": "amido"}, "about": "Each species is calculated as one uncharged molecule in vacuum, in its lowest form found, whatever its form in a real solid, liquid or vapour. Molecules are chosen to fill series, and some have never been made.", "series": ["Loss of NH2 from M(NH2)5 as a radical, in the gas", "Loss of X from NbX5 as a radical, in the gas", "Loss of NH2 from Nb(NH2)Z4 as a radical, in the gas"], "method": {"program": "The DFT code, in Gaussian basis sets, with all electrons and scalar relativity (X2C).", "structures": "Shapes, conformers and spins were searched with the learned potential OrbMol-v2. The lowest few of each spin were then relaxed in PBE0-D3(BJ), which also gave the harmonic vibrations. That used x2c-TZVPPall on C and H, and the energies' basis on other atoms.", "energies": "Single points on those structures, each with a search for lower electronic states, in x2c-TZVPPall (quadruple zeta from K on) with added diffuse functions, and with no counterpoise correction. Open shells are unrestricted, and so is a singlet where that lowers it. Each species has the spin that is lowest in ωB97M-V, which is the main method. ωB97M(2) is a double hybrid. Its second-order term can fail badly for a partly filled d shell, above all in the first row.", "CCSD(T)": "On restricted Hartree–Fock orbitals, in x2c-TZVPPall, plus MP2's change on going to x2c-QZVPPall with added diffuse functions. Hf to Hg instead have cc-pwCVTZ-PP and cc-pwCVQZ-PP, with core potentials. The valence is correlated, with any shells just under it, and the rest is frozen. It isn't extrapolated to a complete basis.", "thermal_terms": "An ideal gas at 1 bar, of rigid rotors with PBE0-D3(BJ)'s unscaled harmonic vibrations. The entropy of modes under about 100 cm⁻¹ is damped by Grimme's formula. Only one conformer counts, so entropies and free energies of floppy molecules are rough. All the methods share these terms, and the spin–orbit shift.", "charges_and_bond_orders": "Intrinsic charges and spin populations come from the DFT code's own form of intrinsic atomic orbitals, and bond orders are Wiberg–Mayer indices in similar orbitals.", "spin_orbit_coupling": "Its shift is that of self-consistent two-component PBE0, in a triple-zeta basis with spin–orbit core potentials on heavy atoms. A light degenerate radical has its first-order lowering instead, and a free F, Cl or Br atom has its hydride's shift plus that lowering (an atom's from the DFT code's built-in PBE atom)."}, "check_against_measurements": "This reaction counts as unchecked, as the check had too few cases like it. On 30 measured transition metals' bond enthalpies (nearly all to F, Cl or methyl, and none of them to Zr or Hf), ωB97M-V is off by a mean of 18 kJ/mol (4.8%), and passes the marks that were set beforehand.", "check_of_the_search": "Of 139 random reactions that were searched again, with 2.5 times the effort and other random starts, 0 of 263 species and 2 of 32 saddles came out over 4 kJ/mol lower. The largest fall in a barrier was 41 kJ/mol (13%). The reaction enthalpies moved by a mean of 0.1 kJ/mol (0.04%). That leaves out 1 whose repeat hadn't ended.", "products_less_reactants": {"enthalpy_at_298_K_kJ_per_mol": {"ωB97M-V": 265.7, "PBE0-D3(BJ)": 261.8, "r²SCAN-D4": 274.0, "ωB97M(2)": 281.9, "CCSD(T)": 278.2}, "agreement": "The 5 values agree on its sign. They span 20 kJ/mol, or 8% of ωB97M-V's.", "its_parts_kJ_per_mol": {"ωB97M-V electronic energy": 281.3, "spin–orbit shift": -0.1, "PBE0-D3(BJ) zero-point energy": -21.3, "heating to 298 K": 5.8}, "PBE0-D3(BJ)_entropy_at_298_K_J_per_mol_K": 164, "ωB97M-V_Gibbs_energy_at_1_bar_kJ_per_mol": {"298 K": 217, "500 K": 184, "700 K": 152}, "D3(BJ)_dispersion's_part_of_PBE0's_value_kJ_per_mol": 9.4}, "the_broken_bond_in_PBE0-D3(BJ)": {"ligand": "NH2", "distances_Å": {"Nb–N": 2.02}, "bond_order": 0.97, "relaxed_force_constant_N_per_m": 265, "ligand's_intrinsic_charge_e": -0.33, "ligand's_Bader_charge_e": -0.53, "electronic_energy_to_part_the_unrelaxed_fragments_kJ_per_mol": 376, "their_relaxation_afterwards_kJ_per_mol": {"the rest": -96, "the ligand": -3}}, "ceilings_on_the_rate": {"method": "A rough ceiling, as no path was searched: the equilibrium constant, times the rate at which the two products would rejoin if every collision of hard spheres 5 Å across did so, and at most kT/h. A barrier to rejoining, a change of spin or the need to line up makes the real rate lower, perhaps by powers of ten. It's the forward rate alone, in the high-pressure limit, so a small molecule at a reactor's pressure can be far slower, and a surface far faster. The rates aren't checked against measurements, and an error of 10 kJ/mol changes one 8-fold at 300 °C. The methods share their entropies, whose error can be tenfold too, and isn't in the spread.", "200 °C": {"log10_of_the_rate_per_s": {"ωB97M-V": -10.8, "PBE0-D3(BJ)": -10.3, "r²SCAN-D4": -11.7, "ωB97M(2)": -12.6, "CCSD(T)": -12.2}, "spread_across_methods_in_powers_of_ten": 2.2, "in_ωB97M-V": {"set_by": "the products' parting", "ΔH_kJ_per_mol": 265, "log10_of_the_prefactor_of_exp(−ΔH/RT)_per_s": 18.5}}, "300 °C": {"log10_of_the_rate_per_s": {"ωB97M-V": -5.7, "PBE0-D3(BJ)": -5.4, "r²SCAN-D4": -6.5, "ωB97M(2)": -7.2, "CCSD(T)": -6.9}, "spread_across_methods_in_powers_of_ten": 1.8, "in_ωB97M-V": {"set_by": "the products' parting", "ΔH_kJ_per_mol": 264, "log10_of_the_prefactor_of_exp(−ΔH/RT)_per_s": 18.4}}, "400 °C": {"log10_of_the_rate_per_s": {"ωB97M-V": -2.2, "PBE0-D3(BJ)": -1.9, "r²SCAN-D4": -2.8, "ωB97M(2)": -3.4, "CCSD(T)": -3.1}, "spread_across_methods_in_powers_of_ten": 1.6, "in_ωB97M-V": {"set_by": "the products' parting", "ΔH_kJ_per_mol": 263, "log10_of_the_prefactor_of_exp(−ΔH/RT)_per_s": 18.2}}}, "species": [{"species": "Nb(NH2)5", "name": "pentaamidoniobium", "formula": "H10N5Nb", "spin": "singlet", "starts_relaxed": {"by the learned potential": 40, "by DFT, until clearly higher": 1}, "in_PBE0-D3(BJ)": {"bonds_to_the_centre": [{"ligand": "NH2", "count": 2, "distances_Å": {"Nb–N": 2.02}, "bond_order": 0.97, "relaxed_force_constant_N_per_m": 265, "ligand's_intrinsic_charge_e": -0.33}, {"ligand": "NH2", "count": 2, "distances_Å": {"Nb–N": 2.0}, "bond_order": 0.99, "relaxed_force_constant_N_per_m": 297, "ligand's_intrinsic_charge_e": -0.33}, {"ligand": "NH2", "count": 1, "distances_Å": {"Nb–N": 1.971}, "bond_order": 1.06, "relaxed_force_constant_N_per_m": 332, "ligand's_intrinsic_charge_e": -0.29}], "angles_degrees": {"N–Nb–N": [83, 84, 88, 100, 115, 129, 159]}, "centre's_charge_e": {"intrinsic": 1.62, "Bader": 2.64}, "dipole_moment_D": 0.23, "highest_filled_level_eV": -6.51, "orbital_gap_eV": 5.56, "zero_point_energy_kJ_per_mol": 334.2, "entropy_at_298_K_J_per_mol_K": 414, "strongest_harmonic_infrared_bands_[cm⁻¹,km/mol]": [[458, 199], [593, 194], [667, 290], [720, 179], [1523, 136]], "atoms_Å": "Nb 0.000 0.000 0.000; N -0.565 -0.194 1.930; H 0.016 -0.223 2.755; H -1.522 -0.017 2.206; N 1.278 -1.468 0.462; H 1.233 -1.979 1.329; H 2.155 -1.615 -0.011; N -1.651 -0.570 -0.913; H -1.988 -1.521 -0.954; H -2.278 0.046 -1.409; N 1.177 0.407 -1.590; H 2.037 0.935 -1.618; H 1.093 -0.131 -2.443; N 0.163 1.965 0.335; H 0.570 2.603 -0.331; H 0.076 2.386 1.246"}}, {"species": "Nb(NH2)4", "name": "tetraamidoniobium", "formula": "H8N4Nb", "spin": "doublet", "⟨S²⟩_in_ωB97M-V": 0.753, "starts_relaxed": {"by the learned potential": 32, "by DFT, until clearly higher": 1}, "in_PBE0-D3(BJ)": {"bonds_to_the_centre": [{"ligand": "NH2", "count": 4, "distances_Å": {"Nb–N": 1.986}, "bond_order": 1.03, "relaxed_force_constant_N_per_m": 317, "ligand's_intrinsic_charge_e": -0.35}], "angles_degrees": {"N–Nb–N": [107, 114]}, "centre's_charge_e": {"intrinsic": 1.42, "Bader": 2.28}, "centre's_intrinsic_spin_population": 1.01, "dipole_moment_D": 0.0, "highest_filled_level_eV": -4.46, "orbital_gap_eV": 4.01, "zero_point_energy_kJ_per_mol": 262.4, "entropy_at_298_K_J_per_mol_K": 383, "strongest_harmonic_infrared_bands_[cm⁻¹,km/mol]": [[456, 321], [522, 245], [660, 604], [1550, 96], [3535, 39]], "atoms_Å": "Nb 0.000 0.000 0.000; N -1.771 -0.818 0.374; H -2.312 -1.350 -0.295; H -2.140 -0.990 1.300; N 1.522 -1.269 0.120; H 1.965 -1.555 0.984; H 1.793 -1.912 -0.612; N -0.051 0.683 -1.864; H 0.766 0.889 -2.424; H -0.858 1.113 -2.296; N 0.302 1.404 1.371; H 1.206 1.790 1.609; H -0.418 2.013 1.739"}}, {"species": "NH2", "name": "aminyl radical", "formula": "H2N", "smiles": "[NH2]", "spin": "doublet", "⟨S²⟩_in_ωB97M-V": 0.753}], "run_times": ["search over shapes, conformers and spins, with the learned potential OrbMol-v2, 3 runs (3 to 16 atoms): 13 to 203 s each on 4 vCPUs (AMD EPYC).", "PBE0-D3(BJ) relaxations and vibrations, in the DFT code (16 atoms): 222 s on 8 vCPUs (AMD EPYC).", "single points in four functionals, with PBE0's charges and bond orders, in the DFT code (16 atoms): 108 s on 8 vCPUs (AMD EPYC).", "PBE0-D3(BJ) relaxations and vibrations, in the DFT code, 2 runs (3 to 13 atoms): 11 to 470 s each on 4 vCPUs (AMD EPYC).", "single points in four functionals, with PBE0's charges and bond orders, in the DFT code, 2 runs (3 to 13 atoms): 13 to 228 s each on 4 vCPUs (AMD EPYC).", "PBE0 single points without and with spin–orbit coupling, in the DFT code, 3 runs (3 to 16 atoms): 6 to 113 s each on 4 vCPUs (AMD EPYC).", "CCSD(T) in a triple-zeta basis, and MP2 in a quadruple-zeta one, in the DFT code, 2 runs (13 to 16 atoms): 217 to 465 s each on 16 vCPUs (AMD EPYC).", "CCSD(T) in a triple-zeta basis, and MP2 in a quadruple-zeta one, in the DFT code (3 atoms): 6 s on 4 vCPUs (AMD EPYC).", "PBE0-D3(BJ) single points of the two unrelaxed fragments, in the DFT code (13 atoms): 14 s on 4 vCPUs (AMD EPYC)."]}